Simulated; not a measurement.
{"formula": "RhAuBi6", "space_group": "R-3", "property": "Bader charges", "method": {"name": "r²SCAN+rVV10, with Bader's analysis of the density", "program": "our DFT code", "known_error": "In our tests on over 100 crystals, our DFT code's and VASP's mean charges of an element differed by 0.01 e in the median, and by about 0.3 e at most, in perchlorates, where our DFT code's match a calculation with all the electrons."}, "notes": ["A Bader charge is not an oxidation state: in a salt it's usually smaller, and in an alloy it also counts how the atoms share the space.", "Our own script averages the atoms' charges, and gives any maximum of the density on a bond between two like atoms of a non-metal or metalloid to those atoms.", "Electrons between the atoms, as in an electride, count as an atom's unless the density has a maximum there.", "The values leave out spin–orbit coupling."], "structure": {"cell": {"a": 6.779, "c": 16.875}, "sites": [["Rh", "3a", 0, 0, 0], ["Au", "3b", 0, 0, 0.5], ["Bi", "18f", 0.0333, 0.3073, 0.7549]], "relaxed_in": "r²SCAN+rVV10", "starting_structure": "a calculated one from the Alexandria database"}, "values": {"mean_charges_e": {"Rh": -0.68, "Au": -0.66, "Bi": 0.22}, "mean_basin_volumes_Å3": {"Rh": 20.6, "Au": 26.1, "Bi": 29.5}}, "ground_state": {"method": "r²SCAN+rVV10", "program": "our DFT code", "energy_above_hull_meV_per_atom": 81, "magnetic_order": "none"}, "run_times": {"this_property": ["Our DFT code, r²SCAN+rVV10 single point with Bader charges (8 atoms, 432 k-points): 7 s on 16 vCPUs (AMD EPYC)."]}}